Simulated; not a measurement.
{"formula": "Ag2GaAlO4", "space_group": "I-4", "property": "Seebeck coefficient against doping and temperature", "of": {"carriers": "electrons"}, "method": {"name": "Boltzmann equation at a constant relaxation time, on r²SCAN's bands with spin–orbit coupling", "program": "The DFT code and BoltzTraP2 26.3.1", "known_error": "In our tests on 18 doped crystals with gaps under 1 eV in r²SCAN, it missed 76 measured coefficients by 24 μV/K in the median, and nine in ten by under 100."}, "notes": ["BoltzTraP2 interpolated the bands from 233 k-points that symmetry leaves distinct, and misses further points near the edges by about 1 meV.", "Each mass is that of one parabolic band with as many electrons and the same conductivity or Seebeck coefficient. Those are of the electrons alone, and count the undoped crystal's own among them.", "The values without an axis are for grains of all orientations side by side.", "While one sign of carrier conducts, the coefficient depends on how the relaxation time changes with energy, and not on its length. The second set of values has scattering in proportion to the density of states, which in doped crystals missed measurements by more, nearly always falling short, and sometimes had the wrong sign.", "The highest power factor is sought among the dopings of 10¹⁷ to 10²¹ per cm³ that give the coefficient the carriers' own sign, and leave the Fermi level within 0.5 eV of the gap.", "Doping only moves the Fermi level in the static crystal's bands, which is crude at 10²¹ per cm³. Phonon drag and polarons are left out, and whether the crystal can be so doped or so heated isn't calculated.", "The remaining notes are on the crystal's structure and ground state.", "r²SCAN puts Cu's and Ag's filled d levels too high, so such a compound's gap is typically 0.8 to 1.5 eV too narrow, and can close."], "caution": "Some of these results are doubtful; see the notes after them.", "values": {"net_doping_per_cm3": [1e+18, 1e+19, 1e+20, 1e+21], "seebeck_coefficient_microvolt_per_K": {"300 K": [-341, -158, -45, null], "600 K": [-431, -240, -86, null], "900 K": [-375, -288, -122, null]}, "seebeck_coefficient_with_scattering_by_density_of_states_microvolt_per_K": {"300 K": [-290, -118, -24, null], "600 K": [-380, -191, -52, null], "900 K": [-357, -237, -79, null]}, "seebeck_coefficient_by_axis_microvolt_per_K": {"a": {"300 K": [-341, -158, -45, null], "600 K": [-431, -240, -87, null], "900 K": [-362, -288, -122, null]}, "c": {"300 K": [-340, -158, -44, null], "600 K": [-430, -239, -85, null], "900 K": [-405, -288, -121, null]}}, "conductivity_over_relaxation_time_1e18_per_ohm_m_s": {"300 K": [0.09, 0.88, 7.9, null], "600 K": [0.086, 0.85, 7.8, null], "900 K": [0.2, 0.84, 7.6, null]}, "conductivity_over_relaxation_time_by_axis_1e18_per_ohm_m_s": {"a": {"300 K": [0.091, 0.89, 8.0, null], "600 K": [0.087, 0.86, 7.9, null], "900 K": [0.21, 0.85, 7.7, null]}, "c": {"300 K": [0.088, 0.86, 7.6, null], "600 K": [0.084, 0.83, 7.5, null], "900 K": [0.19, 0.81, 7.3, null]}}, "undoped_seebeck_coefficient_microvolt_per_K": {"600 K": -546, "900 K": -374}, "undoped_seebeck_coefficient_with_scattering_by_density_of_states_microvolt_per_K": {"600 K": -599, "900 K": -380}, "undoped_seebeck_coefficient_by_axis_microvolt_per_K": {"a": {"600 K": -504, "900 K": -351}, "c": {"600 K": -639, "900 K": -423}}, "undoped_conductivity_over_relaxation_time_1e18_per_ohm_m_s": {"600 K": 0.0071, "900 K": 0.16}, "undoped_conductivity_over_relaxation_time_by_axis_1e18_per_ohm_m_s": {"a": {"600 K": 0.0073, "900 K": 0.17}, "c": {"600 K": 0.0065, "900 K": 0.15}}, "undoped_carriers_of_each_sign_per_cm3": {"600 K": 7.7e+16, "900 K": 1.9e+18}, "fermi_level_above_the_conduction_band_bottom_eV": {"300 K": [-0.04, 0.04, 0.24, null], "600 K": [-0.13, 0.0, 0.23, null], "900 K": [-0.17, -0.05, 0.21, null]}, "conductivity_mass_in_electron_masses": {"300 K": [0.31, 0.32, 0.36, null], "600 K": [0.33, 0.33, 0.36, null], "900 K": [0.34, 0.35, 0.37, null]}, "seebeck_mass_in_electron_masses": {"300 K": [0.3, 0.31, 0.32, null], "600 K": [0.31, 0.31, 0.33, null], "900 K": [0.32, 0.32, 0.33, null]}, "highest_power_factor_over_relaxation_time_1e10_W_per_m_K2_s": {"300 K": 2.2, "600 K": 6.2, "900 K": 11}, "doping_at_that_power_factor_per_cm3": {"300 K": 1e+19, "600 K": 4e+19, "900 K": 8e+19}, "seebeck_coefficient_at_that_power_factor_microvolt_per_K": {"300 K": -135, "600 K": -133, "900 K": -134}, "gap_of_these_bands_eV": 0.8}, "structure": {"cell": {"a": 5.042, "c": 8.234}, "sites": [["Ag", "2a", 0, 0, 0], ["Ag", "2c", 0, 0.5, 0.25], ["Ga", "2b", 0, 0, 0.5], ["Al", "2d", 0, 0.5, 0.75], ["O", "8g", 0.1529, 0.2563, 0.6285]], "relaxed_in": "r²SCAN", "starting_structure": "a calculated one from the Alexandria database"}, "ground_state": {"method": "r²SCAN", "program": "dft", "energy_above_hull_meV_per_atom": 90, "magnetic_order": "none"}, "notes_on_the_results": {"notes": ["The undoped crystal's own electrons and holes change the coefficient by 10 μV/K or more up to 10¹⁸ per cm³ at 900 K, and the second set's often at heavier doping and lower temperature too. Those values hang on the gap, and on giving electrons and holes the same relaxation time. r²SCAN usually makes a gap too narrow. HSE06 gives these bands a gap of 1.95 eV.", "The bands have a gap of 0.80 eV, against a gap of 0.84 eV without spin–orbit coupling.", "Within 0.3 eV of their bottom, the conduction bands have minima at Γ (one valley).", "The undoped values hang on the gap, and the coefficient above all on the assumption that electrons and holes have the same relaxation time. At 600 K they hold only for a perfect crystal, since a real one's defects can outnumber so few carriers. At 300 K the gap is too wide for the sums to give them.", "A null Seebeck coefficient at one doping is where the Fermi level would lie over 0.5 eV beyond the gap, which wasn't calculated."]}, "run_times": {"this_property": ["r²SCAN+SOC single point with band energies, 3 runs (8 atoms, 6×6×6 k-mesh): from 14 s (bands at 21 k-points) to 34 s (bands at 185 k-points) on 16 vCPUs (Intel Xeon), summing to 64 s.", "BoltzTraP2, band interpolation and Boltzmann transport (8 atoms, 12 bands, 233 irreducible k-points): 13 s on 4 vCPUs (AMD EPYC).", "BoltzTraP2, band interpolation and search for valleys (8 atoms, 12 bands, 233 irreducible k-points): 5 s on 4 vCPUs (AMD EPYC).", "Together these used 18 vCPU-minutes."]}}